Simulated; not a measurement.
{"formula": "BaCaCdBr6", "space_group": "P-31c", "property": "orbital make-up of the electronic states", "method": {"name": "r²SCAN+rVV10, with Löwdin's projections of the states", "program": "our DFT code", "known_error": "In our tests on 61 crystals, our DFT code and VASP agreed within 0.05 eV on a centre and 1 point on a share nine times in ten, but another choice of orbitals often changes a share by 10 to 60% of itself, and typically moves a centre by 0.1 eV, or by 0.3 for an early metal's d and 0.7 for a metal's p."}, "notes": ["Our DFT code projects the states on free atoms' orbitals, made orthogonal by Löwdin's method, and our own script averages over energy, so counts and shares are approximate.", "A shell's centre is the mean energy of the middle 80% of its filled states, over all its element's atoms, and its marks are the means around their 10% and 90% points. Its count includes its share of the bonds, so a formally empty shell has one too.", "In our tests against measurement (in arXiv:1505.05245 and arXiv:2007.11150), r²SCAN put the d states of Zn and Cd 1.6 to 3.2 eV too high.", "Energies are from the valence-band top, and states are counted down to −17 eV. A shell may have gaps between its marks, so its centre is a mean and needn't be a level. Weight in a distant band can pull a mark far out, and the centre too.", "The shares of the highest filled and the lowest empty state are means over any states that are degenerate with them. Those within 0.3 eV can differ, since a flatter band nearby can outweigh that state.", "The empty d shells of Ba and Ca are projected on for the shares, and not for the counts.", "The d shells of Ba and Ca are wide enough to take in part of the neighbours' states, so their weight in the filled states can be too high.", "These states are calculated without spin–orbit coupling, which would split Ba 5p and Br 4p.", "The remaining notes are on the crystal's structure and ground state.", "The gap of a halide in r²SCAN+rVV10 is typically 25 to 35% too narrow, by our tests."], "caution": "Some of these results are doubtful; see the notes after them.", "values": {"filled_shells": {"Ba 5p": {"electrons_per_atom": 6.0, "centre_eV": -11.11, "lower_mark_eV": -11.7, "upper_mark_eV": -11.1}, "Cd 4d": {"electrons_per_atom": 10.0, "centre_eV": -6.73, "lower_mark_eV": -6.8, "upper_mark_eV": -6.7}, "Br 4p": {"electrons_per_atom": 5.7, "centre_eV": -0.98, "lower_mark_eV": -2.2, "upper_mark_eV": -0.1}}, "shares_within_0.3_eV_of_the_valence_band_top_percent": {"Br 4p": 96, "Cd 4d": 1, "Ba 5d": 1, "Ca 3d": 1, "the rest": 1}, "shares_within_0.3_eV_of_the_conduction_band_bottom_percent": {"Br 4p": 17, "Ba 5d": 15, "Ca 3d": 5, "the rest": 64}, "shares_of_the_highest_filled_state_percent": {"Br 4p": 99}, "shares_of_the_lowest_empty_state_percent": {"Br 4p": 12, "Ca 3d": 3, "Ba 5d": 1, "the rest": 84}}, "structure": {"cell": {"a": 7.269, "c": 13.702}, "sites": [["Ba", "2b", 0, 0, 0], ["Ca", "2c", "1/3", "2/3", 0.25], ["Cd", "2d", "2/3", "1/3", 0.25], ["Br", "12i", 0.0106, 0.3706, 0.6317]], "relaxed_in": "r²SCAN+rVV10", "starting_structure": "a calculated one from the Alexandria database"}, "ground_state": {"method": "r²SCAN+rVV10", "program": "our DFT code", "energy_above_hull_meV_per_atom": 54, "magnetic_order": "none"}, "notes_on_the_results": {"notes": ["The highest energy at which Ba 5p holds most of the states is −11.07 eV, and the next band begins 4.25 eV above that.", "The rest of the states lies in shells that aren't named, such as most elements' outer s, or in no orbital, as between the atoms. At the conduction-band bottom it is so large that the named shells are a poor description. Most metals' empty p shells aren't projected on, so their neighbours' counts and shares take in part of that weight."]}, "run_times": {"this_property": ["Our DFT code, r²SCAN+rVV10 single point with density of states, 2 runs (18 atoms, 48 k-points, 324-point k-mesh for the density of states): 26 to 51 s each on 16 vCPUs (Intel Xeon).", "Of these, the runs added for the analysis of the shells (methods run: r²SCAN+rVV10) used 6.9 vCPU-minutes.", "Of these, the runs added for the analysis of the band edges (methods run: r²SCAN+rVV10) used 14 vCPU-minutes.", "A calculation may also rest on runs that weren't added for it."]}}